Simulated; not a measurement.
{"formula": "K4MnBr6", "space_group": "R-3c", "property": "infrared spectrum", "method": {"name": "r²SCAN+U+rVV10 (U = 1.7 eV on Mn), from the harmonic vibrations at Γ and the Born charges, with those charges from Berry phases, and with the electronic permittivity in HSE06", "program": "dft", "known_error": "In our tests of r²SCAN on 200 measured infrared and Raman lines of 41 crystals, half of the frequencies were within 1.6% and nine in ten within 7%, soft ones worst, but no intensity was compared with a measurement; none of those tests was on a magnet."}, "notes": ["By symmetry, the optical modes are 4A1g + 10Eg, seen in Raman spectra alone; 6A2u + 11Eu, seen in infrared spectra alone; and 5A1u + 6A2g, seen in neither.", "Only a few kinds of bond are examined in naming a mode's motion, so it may also stretch others.", "The lines are at their harmonic, transverse frequencies. Stability away from Γ wasn't calculated. Intensities are areas, averaged over directions and for a mole of the formula as it's written. A relative one has the largest as 100, and is null where symmetry forbids the line. Brackets give the direction of the field that is absorbed. Only the main shares of the kinetic energy are given.", "The remaining notes are on the crystal's structure and ground state.", "In our tests on five chlorides and bromides, the gap in r²SCAN with a U was up to 1.5 eV too narrow.", "r²SCAN+U+rVV10 can choose the wrong magnetic order, or give one to a crystal that really has none."], "caution": "Some of these results are doubtful; see the notes after them.", "values": {"infrared_active_lines": 17, "strongest_line_cm-1": 144, "its_intensity_km_per_mol": 267, "total_intensity_km_per_mol": 997, "highest_polar_longitudinal_frequency_cm-1": 193, "lines": [{"frequency_cm-1": 28, "symmetry": "Eg", "relative_intensity": null, "raman_active": true, "kinetic_energy": "Br 67%, K 33%", "motion": "turns MnBr₆ groups"}, {"frequency_cm-1": 54, "symmetry": "A2g", "relative_intensity": null, "raman_active": false, "kinetic_energy": "Br 95%", "motion": "turns MnBr₆ groups"}, {"frequency_cm-1": 55, "symmetry": "Eu (⊥ c)", "relative_intensity": 0, "raman_active": false, "kinetic_energy": "Br 84%", "motion": "shifts MnBr₆ groups"}, {"frequency_cm-1": 57, "symmetry": "A1g", "relative_intensity": null, "raman_active": true, "kinetic_energy": "Br 70%, K 30%", "motion": "turns MnBr₆ groups"}, {"frequency_cm-1": 57, "symmetry": "A2u (∥ c)", "relative_intensity": 0, "raman_active": false, "kinetic_energy": "Br 86%", "motion": "bends MnBr₆ groups"}, {"frequency_cm-1": 59, "symmetry": "A1u", "relative_intensity": null, "raman_active": false, "kinetic_energy": "Br 79%, Mn 17%", "motion": "shifts MnBr₆ groups"}, {"frequency_cm-1": 66, "symmetry": "Eu (⊥ c)", "relative_intensity": 5, "raman_active": false, "kinetic_energy": "Br 66%, K 32%", "motion": "bends MnBr₆ groups"}, {"frequency_cm-1": 70, "symmetry": "Eg", "relative_intensity": null, "raman_active": true, "kinetic_energy": "Br 89%", "motion": "turns MnBr₆ groups"}, {"frequency_cm-1": 71, "symmetry": "A1u", "relative_intensity": null, "raman_active": false, "kinetic_energy": "Br 79%, K 21%", "motion": "bends MnBr₆ groups"}, {"frequency_cm-1": 74, "symmetry": "A2g", "relative_intensity": null, "raman_active": false, "kinetic_energy": "Br 64%, K 36%", "motion": "bends MnBr₆ groups"}, {"frequency_cm-1": 78, "symmetry": "Eu (⊥ c)", "relative_intensity": 10, "raman_active": false, "kinetic_energy": "K 54%, Br 40%"}, {"frequency_cm-1": 81, "symmetry": "Eg", "relative_intensity": null, "raman_active": true, "kinetic_energy": "Br 76%, K 24%"}, {"frequency_cm-1": 83, "symmetry": "A1g", "relative_intensity": null, "raman_active": true, "kinetic_energy": "K 65%, Br 35%"}, {"frequency_cm-1": 83, "symmetry": "Eu (⊥ c)", "relative_intensity": 0, "raman_active": false, "kinetic_energy": "K 55%, Br 37%"}, {"frequency_cm-1": 85, "symmetry": "Eg", "relative_intensity": null, "raman_active": true, "kinetic_energy": "K 60%, Br 40%"}, {"frequency_cm-1": 92, "symmetry": "Eg", "relative_intensity": null, "raman_active": true, "kinetic_energy": "Br 60%, K 40%", "motion": "stretches Mn–Br antisymmetrically"}, {"frequency_cm-1": 92, "symmetry": "Eu (⊥ c)", "relative_intensity": 30, "raman_active": false, "kinetic_energy": "Br 61%, K 34%", "motion": "bends MnBr₆ groups"}, {"frequency_cm-1": 93, "symmetry": "A2u (∥ c)", "relative_intensity": 14, "raman_active": false, "kinetic_energy": "K 45%, Br 42%"}, {"frequency_cm-1": 95, "symmetry": "A2g", "relative_intensity": null, "raman_active": false, "kinetic_energy": "K 82%, Br 18%"}, {"frequency_cm-1": 97, "symmetry": "A1u", "relative_intensity": null, "raman_active": false, "kinetic_energy": "K 69%, Br 31%"}, {"frequency_cm-1": 97, "symmetry": "Eg", "relative_intensity": null, "raman_active": true, "kinetic_energy": "Br 97%", "motion": "stretches Mn–Br antisymmetrically"}, {"frequency_cm-1": 101, "symmetry": "Eg", "relative_intensity": null, "raman_active": true, "kinetic_energy": "Br 74%, K 26%"}, {"frequency_cm-1": 103, "symmetry": "A2u (∥ c)", "relative_intensity": 0, "raman_active": false, "kinetic_energy": "Br 59%, K 41%"}, {"frequency_cm-1": 104, "symmetry": "Eu (⊥ c)", "relative_intensity": 4, "raman_active": false, "kinetic_energy": "Br 87%", "motion": "bends MnBr₆ groups"}, {"frequency_cm-1": 108, "symmetry": "Eu (⊥ c)", "relative_intensity": 16, "raman_active": false, "kinetic_energy": "Br 64%, K 31%", "motion": "bends MnBr₆ groups"}, {"frequency_cm-1": 111, "symmetry": "Eg", "relative_intensity": null, "raman_active": true, "kinetic_energy": "K 66%, Br 34%"}, {"frequency_cm-1": 112, "symmetry": "A1g", "relative_intensity": null, "raman_active": true, "kinetic_energy": "Br 96%", "motion": "bends MnBr₆ groups"}, {"frequency_cm-1": 117, "symmetry": "Eu (⊥ c)", "relative_intensity": 74, "raman_active": false, "kinetic_energy": "K 73%, Br 16%"}, {"frequency_cm-1": 119, "symmetry": "A2u (∥ c)", "relative_intensity": 13, "raman_active": false, "kinetic_energy": "K 90%"}, {"frequency_cm-1": 121, "symmetry": "A1u", "relative_intensity": null, "raman_active": false, "kinetic_energy": "Br 90%", "motion": "bends MnBr₆ groups"}, {"frequency_cm-1": 129, "symmetry": "Eg", "relative_intensity": null, "raman_active": true, "kinetic_energy": "K 75%, Br 25%"}, {"frequency_cm-1": 134, "symmetry": "Eu (⊥ c)", "relative_intensity": 32, "raman_active": false, "kinetic_energy": "K 60%, Br 38%"}, {"frequency_cm-1": 135, "symmetry": "A2g", "relative_intensity": null, "raman_active": false, "kinetic_energy": "K 67%, Br 33%"}, {"frequency_cm-1": 139, "symmetry": "Eg", "relative_intensity": null, "raman_active": true, "kinetic_energy": "K 63%, Br 37%"}, {"frequency_cm-1": 142, "symmetry": "A2g", "relative_intensity": null, "raman_active": false, "kinetic_energy": "Br 76%, K 24%", "motion": "stretches Mn–Br symmetrically"}, {"frequency_cm-1": 143, "symmetry": "A1g", "relative_intensity": null, "raman_active": true, "kinetic_energy": "Br 99%", "motion": "stretches Mn–Br symmetrically"}, {"frequency_cm-1": 144, "symmetry": "A2u (∥ c)", "relative_intensity": 100, "raman_active": false, "kinetic_energy": "Mn 56%, K 23%, Br 21%", "motion": "stretches Mn–Br antisymmetrically"}, {"frequency_cm-1": 153, "symmetry": "Eu (⊥ c)", "relative_intensity": 51, "raman_active": false, "kinetic_energy": "Mn 75%, Br 19%", "motion": "stretches Mn–Br antisymmetrically"}, {"frequency_cm-1": 163, "symmetry": "A1u", "relative_intensity": null, "raman_active": false, "kinetic_energy": "Mn 77%, Br 21%", "motion": "stretches Mn–Br antisymmetrically"}, {"frequency_cm-1": 168, "symmetry": "Eu (⊥ c)", "relative_intensity": 22, "raman_active": false, "kinetic_energy": "Mn 61%, Br 19%, K 19%", "motion": "stretches Mn–Br antisymmetrically"}, {"frequency_cm-1": 175, "symmetry": "A2g", "relative_intensity": null, "raman_active": false, "kinetic_energy": "K 87%"}, {"frequency_cm-1": 181, "symmetry": "A2u (∥ c)", "relative_intensity": 0, "raman_active": false, "kinetic_energy": "K 66%, Mn 22%"}]}, "structure": {"cell": {"a": 12.509, "c": 15.452}, "sites": [["K", "6a", 0, 0, 0.25], ["K", "18e", 0.3793, 0, 0.25], ["Mn", "6b", 0, 0, 0], ["Br", "36f", 0.0327, 0.1916, 0.3985]], "relaxed_in": "r²SCAN+U+rVV10 (U = 1.7 eV on Mn)", "starting_structure": "a calculated one from the Materials Project"}, "ground_state": {"method": "r²SCAN+U+rVV10", "program": "dft", "energy_above_hull_meV_per_atom": 0, "magnetic_order": "antiferromagnetic", "kind_of_order_is_decided_in_this_method": false}, "notes_on_the_results": {"notes": ["Those differ slightly, which adds to the error of any difference between the runs, and can by itself fail a check.", "The field's k-mesh was a little too coarse. So HSE06's response is corrected by half of the change that PBEsol+U shows from that mesh to a converged one, since HSE06's electronic permittivity changed by about that share in our tests. Uncorrected, the mean electronic permittivity is 2.77. In our tests HSE06's electronic permittivity was 5% below the measured one in MnO, and 7 to 25% below PBEsol+U's in four oxides.", "The Born charges, as means over directions and each element's atoms, are 1.17 for K, 2.26 for Mn and −1.15 for Br. A line's dipole needn't follow from the mean Born charges, since their principal values run from 0.92 to 1.45 for K and from −1.55 to −0.94 for Br.", "The remaining notes are on the crystal's structure and ground state.", "The magnetic order is undecided, since the lowest states are too close to rank with confidence. The spins lie 7.7 Å or more apart and hardly couple, so they would be paramagnetic at all but the lowest temperatures.", "The gap depends on the order: in r²SCAN+U+rVV10 and on the same k-points, another state, with a net moment of 5.0 μB per formula unit, has a gap that is 0.19 eV narrower."]}, "run_times": {"this_property": ["r²SCAN+U+rVV10 finite-difference Γ-point phonons with their ground state (22 atoms, 3×3×3 k-mesh, spin-polarised): 5.0 min on 16 vCPUs (AMD EPYC).", "r²SCAN+U+rVV10 single point with Berry-phase polarisation, 12 runs (22 atoms, 3×3×3 k-mesh, spin-polarised): 9 to 27 s each on 16 vCPUs, summing to 4.5 min.", "HSE06 single point (22 atoms, 4 k-points, spin-polarised): 22 s on 16 vCPUs (AMD EPYC).", "HSE06 DFPT permittivity and Born charges with their ground state (22 atoms, 4 k-points, spin-polarised): 15 min on 32 vCPUs (AMD EPYC).", "PBEsol+U single point (22 atoms, 3×3×3 k-mesh, spin-polarised): 20 s on 4 vCPUs (AMD EPYC).", "PBEsol+U single point (22 atoms, 54 k-points, spin-polarised): 10 s on 16 vCPUs (AMD EPYC).", "PBEsol+U single point with band energies, 2 runs (22 atoms, 54 k-points, spin-polarised): 18 s (bands at 26 k-points) and 24 s (bands at 34 k-points) on 16 vCPUs (AMD EPYC).", "PBEsol+U DFPT permittivity and Born charges with their ground state (22 atoms, 4 k-points, spin-polarised): 68 s on 16 vCPUs (AMD EPYC).", "PBEsol+U DFPT permittivity and Born charges with their ground state (22 atoms, 3×3×3 k-mesh, further k-points of its own for the field's response, spin-polarised): 43 s on 16 vCPUs (AMD EPYC).", "Together these used 11 vCPU-hours."]}}